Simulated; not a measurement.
{"formula": "Be(H2PO2)2", "space_group": "P4_12_12", "property": "point defect", "of": {"defect": "interstitial H"}, "method": {"name": "HSE06 supercell at one k-point, with the atoms held where r²SCAN+rVV10 left them after a search in PBEsol, and corrected for its size", "program": "VASP 6.6.1, with our DFT code for the band gap and the permittivities, and pydefect 0.10.1 for the correction", "known_error": "Hydrogen's levels were 0.09 eV from measured ones on average in eight semiconductors, though in wide gaps it came out deep where a shallow state is also seen."}, "notes": ["Charges from +1 to −1 were calculated, in a supercell of 176 atoms whose images lie 10.0 Å apart. There, at one mean-value k-point, away from Γ, VASP relaxed 13 defect structures with PBEsol, and then, with r²SCAN+rVV10, the best at each charge that the defect held. A relaxation stops, often at its first step in the second functional, once it is predicted to gain under 4 meV more in the first or 8 meV in the second, and that gain is counted. One that runs out of steps may have up to 50 meV left. The size correction (after Kumagai and Oba) uses a static permittivity of 3.9 to 4.2 by axis.", "Only its likeliest places were calculated, so a lower one may have been missed. Only the nearest neighbours are listed, so longer bonds may be left out.", "The remaining notes are on the crystal's structure and ground state.", "The gap in r²SCAN+rVV10 is typically 20 to 30% too narrow, by our tests."], "caution": "Some of these results are doubtful; see the notes after them.", "values": {"host_band_gap_eV": 7.52, "stable_charges": [1, -1], "further_charges_may_be_stable": true, "transition_levels": [{"charges": "+1/-1", "above_valence_band_eV": 4.32, "below_conduction_band_eV": 3.2}]}, "structure": {"cell": {"a": 4.998, "c": 19.024}, "sites": [["Be", "4a", 0.01, 0.01, 0], ["H", "8b", 0.0075, 0.1623, 0.1851], ["H", "8b", 0.018, 0.4378, 0.3543], ["P", "8b", 0.0036, 0.4411, 0.1752], ["O", "8b", 0.0565, 0.2197, 0.9362], ["O", "8b", 0.0617, 0.7113, 0.9715]], "relaxed_in": "r²SCAN+rVV10", "starting_structure": "a measured one from the Crystallography Open Database"}, "ground_state": {"method": "r²SCAN+rVV10", "program": "our DFT code", "energy_above_hull_meV_per_atom": 32, "magnetic_order": "none"}, "notes_on_the_results": {"notes": ["VASP then ran HSE06 on three of the defect's structures and on the perfect cell, with the atoms held. Those are the states that were stable in r²SCAN or might become so, and the hybrid hasn't tested any other charge. The valence-band top is the perfect cell's highest level, moved by r²SCAN's step from its k-point to the true top, and the gap of 7.5 eV is HSE06's by our DFT code.", "As the Fermi level rises through the gap, the defect's charge goes from +1 to −1. (+1/−1) lies 4.32 eV above the valence-band top and 3.20 eV below the conduction-band bottom. It takes more than one electron at once, but there the charge 0 lies 0.01 eV higher, so near that a negative U isn't shown.", "Counting from the valence-band top, the study from r²SCAN+rVV10's energies, in the same gap, has (+1/0) at 4.10 eV; (0/−1) at 4.35 eV.", "At a charge of −1, it has 1 H at 0.79 Å, and one H atom has moved 1.0 Å away from it. At a charge of +1, it has 1 O at 1.03 Å, and one H atom has moved 1.1 Å off its site.", "HSE06 often makes so wide a gap too narrow, by a few tenths of an eV or, in the widest, by over 2 eV, so levels may lie further from one edge or both than is given, and one just inside the true gap may be missed.", "The remaining notes are on the crystal's structure and ground state.", "Its volume ends 6% smaller than in the measured structure from which it began. The calculation leaves out thermal and zero-point expansion."]}, "run_times": {"this_property": ["Our DFT code, r²SCAN single point (44 atoms, 32 k-points): 18 s on 4 vCPUs (AMD EPYC).", "Our DFT code, r²SCAN single point (44 atoms, 98 k-points): 16 s on 16 vCPUs (AMD EPYC).", "Our DFT code, r²SCAN single point with band energies (44 atoms, 32 k-points, bands at 26 k-points): 21 s on 16 vCPUs (AMD EPYC).", "Our DFT code, r²SCAN single point with band energies (44 atoms, 32 k-points, bands at 3 k-points): 21 s on 4 vCPUs (AMD EPYC).", "Our DFT code, HSE06 single point (44 atoms, 16 k-points): 65 s on 16 vCPUs (Intel Xeon).", "Our DFT code, r²SCAN single point with band energies (44 atoms, 36 k-points, bands at 4 k-points): 23 s on 4 vCPUs (Intel Xeon).", "Our DFT code, r²SCAN DFPT Γ-point phonons, permittivity and Born charges with their ground state (44 atoms, 32 k-points, further k-points of its own for the field's response): 2.6 min on 16 vCPUs (Intel Xeon).", "pydefect, finite-size charge corrections, 16 runs: 2 to 4 s each on 4 vCPUs, summing to 41 s.", "Its runs, timed or not, include those on the perfect crystal, and the semilocal search for the defect's structures."]}}